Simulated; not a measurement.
{"formula": "Ba5OSe4", "space_group": "I4", "property": "orbital make-up of the electronic states", "method": {"name": "r²SCAN+rVV10, with Löwdin's projections of the states", "program": "our DFT code", "known_error": "In our tests on 61 crystals, our DFT code and VASP agreed within 0.05 eV on a centre and 1 point on a share nine times in ten, but another choice of orbitals often changes a share by 10 to 60% of itself, and typically moves a centre by 0.1 eV, or by 0.3 for an early metal's d and 0.7 for a metal's p."}, "notes": ["Our DFT code projects the states on free atoms' orbitals, made orthogonal by Löwdin's method, and our own script averages over energy, so counts and shares are approximate.", "A shell's centre is the mean energy of the middle 80% of its filled states, over all its element's atoms, and its marks are the means around their 10% and 90% points. Its count includes its share of the bonds, so a formally empty shell has one too.", "What a shell has below the lowest energy that is counted, as in the 2s bands of N, O and F, is left out, so its count can be short.", "Energies are from the valence-band top, and states are counted down to −12 eV, or −17 for Ba 5p. A shell may have gaps between its marks, so its centre is a mean and needn't be a level. Weight in a distant band can pull a mark far out, and the centre too.", "The shares of the highest filled and the lowest empty state are means over any states that are degenerate with them. Those within 0.3 eV can differ, since a flatter band nearby can outweigh that state.", "The rest of the states lies in shells that aren't named, such as most elements' outer s, or in no orbital, as between the atoms. Most metals' empty p shells aren't projected on, so their neighbours' counts and shares take in part of that weight.", "The empty d shell of Ba is projected on for the shares, and not for the counts.", "The d shell of Ba is wide enough to take in part of the neighbours' states, so its weight in the filled states can be too high.", "These states are calculated without spin–orbit coupling, which would split Ba 5p and Se 4p.", "The remaining notes are on the crystal's structure and ground state.", "The gap in r²SCAN+rVV10 is typically 20 to 30% too narrow, by our tests."], "values": {"filled_shells": {"Ba 5p": {"electrons_per_atom": 6.0, "centre_eV": -11.87, "lower_mark_eV": -12.5, "upper_mark_eV": -10.8}, "O 2p": {"electrons_per_atom": 5.4, "centre_eV": -0.95, "lower_mark_eV": -1.4, "upper_mark_eV": -0.6}, "Se 4p": {"electrons_per_atom": 5.4, "centre_eV": -0.88, "lower_mark_eV": -1.6, "upper_mark_eV": -0.3}}, "shares_within_0.3_eV_of_the_valence_band_top_percent": {"Se 4p": 88, "Ba 5d": 7, "O 2p": 1, "the rest": 4}, "shares_within_0.3_eV_of_the_conduction_band_bottom_percent": {"Ba 5d": 93, "Se 4p": 3, "O 2p": 1, "the rest": 3}, "shares_of_the_highest_filled_state_percent": {"Se 4p": 94, "Ba 5d": 1, "O 2p": 1, "the rest": 4}, "shares_of_the_lowest_empty_state_percent": {"Ba 5d": 96, "Se 4p": 2, "the rest": 2}}, "structure": {"cell": {"a": 10.071, "c": 6.557}, "sites": [["Ba", "2a", 0, 0, 0], ["Ba", "8c", 0.0894, 0.2741, 0.4414], ["O", "2a", 0, 0, 0.3828], ["Se", "8c", 0.093, 0.3008, 0.9374]], "relaxed_in": "r²SCAN+rVV10", "starting_structure": "a calculated one from the Alexandria database"}, "ground_state": {"method": "r²SCAN+rVV10", "program": "our DFT code", "energy_above_hull_meV_per_atom": 85, "magnetic_order": "none"}, "notes_on_the_results": {"notes": ["The highest energy at which Ba 5p holds most of the states is −11.23 eV, and the next band begins 0.20 eV above that."]}, "run_times": {"this_property": ["Our DFT code, r²SCAN+rVV10 single point with density of states, 2 runs (10 atoms, 5×5×5 k-mesh, 10×10×10 k-mesh for the density of states): 64 to 70 s each on 16 vCPUs (AMD EPYC).", "Of these, the runs added for the analysis of the shells (methods run: r²SCAN+rVV10) used 19 vCPU-minutes.", "Of these, the runs added for the analysis of the band edges (methods run: r²SCAN+rVV10) used 17 vCPU-minutes.", "A calculation may also rest on runs that weren't added for it."]}}